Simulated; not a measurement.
{"formula": "C8H9NO2S", "space_group": "P-1", "property": "Bader charges", "method": {"name": "r²SCAN+rVV10, with Bader's analysis of the density", "program": "our DFT code", "known_error": "In our tests on over 100 crystals, our DFT code's and VASP's mean charges of an element differed by 0.01 e in the median, and by about 0.3 e at most, in perchlorates, where our DFT code's match a calculation with all the electrons."}, "notes": ["Sites are numbered by element in the order of the structure's list, and are given only where an element's atoms differ by 0.05 e or more.", "A Bader charge is not an oxidation state: in a salt it's usually smaller, and in an alloy it also counts how the atoms share the space.", "Our own script averages the atoms' charges, and gives any maximum of the density on a bond between two like atoms of a non-metal or metalloid to those atoms.", "The remaining notes are on the crystal's structure and ground state.", "In a crystal of molecules, the gap in r²SCAN+rVV10 was typically 35 to 45% narrower than by G₀W₀ in our tests."], "structure": {"cell": {"a": 6.599, "b": 7.992, "c": 8.425, "alpha": 80.2, "beta": 65.99, "gamma": 77.15}, "sites": [["C", "2i", -0.0008, 0.2896, 0.4916], ["C", "2i", 0.0093, 0.824, 0.3629], ["C", "2i", 0.1714, 0.6845, 0.5731], ["C", "2i", 0.188, 0.9136, 0.2813], ["C", "2i", 0.3536, 0.772, 0.486], ["C", "2i", 0.3614, 0.8864, 0.3404], ["C", "2i", 0.3725, 0.5542, 0.8127], ["C", "2i", 0.385, 0.7247, 0.8635], ["H", "2i", 0.0328, 0.1072, 0.1498], ["H", "2i", 0.1239, 0.1553, 0.6859], ["H", "2i", 0.1408, 0.357, 0.4244], ["H", "2i", 0.2345, 0.9716, 0.0211], ["H", "2i", 0.3021, 0.1225, 0.1114], ["H", "2i", 0.3615, 0.4595, 0.9252], ["H", "2i", 0.4898, 0.7536, 0.5308], ["H", "2i", 0.5007, 0.9571, 0.2759], ["H", "2i", 0.4693, 0.4912, 0.2925], ["O", "2i", 0.2259, 0.851, 0.881], ["O", "2i", 0.4398, 0.274, 0.1128], ["N", "2i", 0.1923, 0.0369, 0.1323], ["S", "2i", 0.1353, 0.5446, 0.7643]], "relaxed_in": "r²SCAN+rVV10", "starting_structure": "a measured one from the Crystallography Open Database"}, "values": {"mean_charges_e": {"C": 0.2, "H": 0.23, "O": -1.29, "N": -1.24, "S": 0.11}, "charges_of_unlike_sites_e": {"C1": -0.01, "C2": 0.0, "C3": -0.2, "C4": 0.28, "C5": 0.0, "C6": -0.01, "C7": -0.16, "C8": 1.74, "H1": 0.52, "H2": 0.07, "H3": 0.07, "H4": 0.52, "H5": 0.53, "H6": 0.15, "H7": 0.05, "H8": 0.08, "H9": 0.07}, "mean_basin_volumes_Å3": {"C": 9.7, "H": 4.8, "O": 16.7, "N": 13.4, "S": 26.2}}, "ground_state": {"method": "r²SCAN+rVV10", "program": "our DFT code", "energy_above_hull_meV_per_atom": 156, "magnetic_order": "none"}, "run_times": {"this_property": ["Our DFT code, r²SCAN+rVV10 single point with Bader charges (42 atoms, 120 k-points): 28 s on 16 vCPUs (AMD EPYC)."]}}